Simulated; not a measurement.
{"step": "Ta(NH)Br4* + H* → Ta(NH)Br3* + HBr*", "face": "ε-TaN(10-11)", "about": "Part of a network of reactions for the thermal atomic layer deposition of TaN on itself. The slab was cut from the crystal at rev-vdW-DF2's lattice (a = 5.210, c = 2.913 Å), and is 9.2 Å thick, with its lowest 58% of atoms held and N outermost. In rev-vdW-DF2 it had the lowest surface energy of 12 endings with the film's own formula, of 4 low-index faces that aren't polar, each in its smallest cell. In rev-vdW-DF2's tests of this slab with Cl, CO and an adatom, a finer k-mesh than the energies' moved an energy of adsorption by up to 0.02 eV (0.7%), a wider cell (where the site was the same) by 0.006 eV (0.3%), and more held layers by 0.03 eV (1.1%), where the percentages are of those energies' mean size. Vibrations are taken on a rigid slab, so by the reduced mass the stretch of a bond to one of its N, other than H's, can be a quarter or more too low. The film is taken to be this form of the crystal, though it may grow in another, or be amorphous.", "method": "Plane-wave PAW DFT in our DFT code. rev-vdW-DF2 made the structures and vibrations, from starts that learned potentials proposed, and r²SCAN+rVV10, optB88-vdW and RPBE are single points on those structures. optB88-vdW is close kin to rev-vdW-DF2, so their agreement shows little, and RPBE has no dispersion, so it binds large fragments too weakly. A star marks what is adsorbed. Each fragment is alone in its cell on a clean face, where a film that grows is crowded and rough. Energies are electronic, with no zero-point energy unless they say so. The slab is Ta48N48, with its lowest 56 atoms held, in a cell of 1.12 nm² by 27.5 Å, with a dipole correction. Its k-mesh is 2×2 shifted for structures and 3×3 shifted for energies, which are extrapolated from a Gaussian smearing of 0.2 eV. Each energy had a search for lower electronic states. rev-vdW-DF2's also tested for a magnet, and the other methods have spin only where it found one. Wavenumbers are with the slab held still, so by the reduced mass the stretch of a bond to one of its atoms is too low, by up to about half where that atom is much the lighter. Reactants and products are each at their lowest found, and apart, from runs that aren't among those timed here. Atoms count as bonded within 1.22 times the sum of their covalent radii plus 0.1 Å, and hollows of different stacking aren't told apart.", "search": "The learned potential PET-MAD began 36 scans and 80 guesses with the bonds half made, and refined the lowest, which it also tried at 24 other places. Another learned potential climbed from 32 copies of the lowest tops. DFT tried 3 of the lowest paths, and a lower one may exist. Moves between sites and conformers are taken to be faster than the step. One calculator jumped between all these structures, which is the likely cause of any warning on its trajectory's energy.", "known_errors": ["Against 15 barriers of small molecules on Ru, Rh, Ir and NiAl, derived from measurements (three are those of functionals that match molecular beams, one of them RPBE), the mean absolute error was 0.41 eV (46% of the mean size) in rev-vdW-DF2, 0.50 (55%) in r²SCAN+rVV10, 0.35 (39%) in optB88-vdW and 0.16 (18%) in RPBE. On average rev-vdW-DF2 put the 7 from the gas 0.56 eV (77%) too low, the 5 splittings on the surface 0.29 eV (31%) too low and the 3 recombinations 0.28 eV (22%) too high. In rev-vdW-DF2, 29 differences between them of over 0.2 eV (0.87 on average) were 58% off, and 86% had the right sign. So rev-vdW-DF2 missed our pass mark (0.2 eV and 25%, with differences under 50% off and 85% right in sign). RPBE met it. Trends between faces are barely tested. No measured case had a halogen, a precursor or a large ligand, or was on Mo or a silicide.", "In all 26 whole reactions that were checked against tabulated enthalpies (of metal halides, carbonyls and RuO₄), all four methods put the way from the gaseous precursor to the film too far uphill, by a mean 1.6 to 1.9 eV a molecule (47% to 57% of the mean size). Their spread doesn't show this error, and how it's shared among the steps is unknown.", "A random 162 steps were searched again on PET-MAD alone, about three times as hard and from another seed. In rev-vdW-DF2 its top was over 0.1 eV lower (about 14% of a typical barrier) in 24, and that much higher in 11. Only 10 of the lower ones were converged saddles that lead to the products, and those were at most 0.5 eV lower.", "As a test of the program alone, VASP made r²SCAN+rVV10 single points on the same structures for 1099 steps of smaller fragments without spin. Its barriers differed from our DFT code's by a mean 0.004 eV (0.6% of their mean size), and by at most 0.03."], "outcome": "On the lowest proposed path DFT couldn't converge this step's saddle, so the barrier is only an estimate, which may be too high or too low. The top is no stationary point: DFT relaxed it with its reacting coordinates held where PET-MAD's path was highest, and with springs on any other bond within the adsorbate that was about to part. ", "reaction_energy_eV": {"rev-vdW-DF2": 1.59, "r²SCAN+rVV10": 1.8, "optB88-vdW": 1.73, "RPBE": 1.65, "range": "0.21 eV, 12% of their mean size (0.21 eV without RPBE)", "signs": "agree"}, "in_rev-vdW-DF2": {"apart": {"Ta(NH)Br4*": "Ta to 1 N and 2 Ta; Br to 1 Ta (×2); Br to 2 Ta; N to 2 Ta", "H*": "H to 2 Ta", "Ta(NH)Br3*": "Ta to 2 N and 4 Ta; Br to 2 Ta (×2); N to 2 Ta", "HBr*": "Br to 1 Ta"}, "at_the_top": {"bonds_to_the_slab_Å": {"Ta1–N(s)": [1.98], "Ta1–Ta(s)": [2.85, 2.94], "Br3–Ta(s)": [2.72], "Br4–Ta(s)": [2.69, 3.03], "Br5–Ta(s)": [2.72, 2.99], "N6–Ta(s)": [2.17, 2.22], "H8–Ta(s)": [1.96, 2.16]}, "own_bonds_Å": {"Ta1–Br2": 2.49, "Ta1–Br3": 2.67, "Ta1–Br5": 2.78, "Ta1–N6": 2.03, "N6–H7": 1.03, "Br4–H8": 1.63}, "bader_charge_e": -1.5, "bader_charges_e": {"Ta1": 1.85, "Br2": -0.56, "Br3": -0.53, "Br4": -0.4, "Br5": -0.58, "N6": -1.39, "H7": 0.36, "H8": -0.25}, "work_function_eV": {"clean": 4.28, "with_it": 4.62}, "d_band_centre_of_the_bonded_atoms_when_clean_eV": 0.92, "largest_move_of_a_slab_atom_Å": 0.19, "wavenumbers_cm-1": "85i 17 24 42 53 58 81 101 104 127 137 148 153 171 253 343 438 596 613 633 844 950 1345 3247", "structure_Å": "Ta1 0.00 0.00 1.67; Br2 0.82 -0.98 3.81; Br3 -2.54 0.67 2.13; Br4 2.71 -4.10 1.55; Br5 2.51 1.20 1.60; N6 -0.93 -1.49 0.66; H7 -1.55 -2.05 1.29; H8 3.95 -4.22 0.49; Ta(s) 1.30 0.01 -0.86; Ta(s) -2.01 0.08 -0.47; N(s) -0.26 1.17 0.09; Ta(s) 1.24 -5.20 -0.86; Ta(s) 3.50 -2.62 -0.54; Ta(s) 3.49 2.61 -0.52; Ta(s) -0.59 -2.59 -1.18; Ta(s) 4.76 -5.21 -1.25"}}, "notes": ["Another path has a saddle in rev-vdW-DF2, at +1.09 eV from this top.", "In r²SCAN+rVV10, RPBE the top lies below the reactants or the products, so the barrier is only the rise to the higher of those."], "run_times": ["a search for a fragment's poses with the learned potential PET-MAD (103 atoms): 1,155 s on 16 vCPUs (AMD EPYC).", "a search for a step's saddles with the learned potential PET-MAD (104 atoms): 3,365 s on 16 vCPUs (Intel Xeon).", "rev-vdW-DF2 search for a saddle and its ends in our DFT code, with the learned potential PET-MAD choosing the steps, 2 runs (104 atoms): 758 to 2,070 s each on 16 vCPUs (Intel Xeon).", "rev-vdW-DF2 relaxation of a slab in our DFT code (96 atoms): 72 s on 16 vCPUs (AMD EPYC).", "rev-vdW-DF2 single point on a slab in our DFT code, with a search for lower electronic states, 3 runs (96 to 104 atoms): 88 to 674 s each on 16 vCPUs (AMD EPYC, Intel Xeon).", "r²SCAN+rVV10 single point on a slab in our DFT code, with a search for lower electronic states, 2 runs (96 to 104 atoms): 280 to 1,224 s each on 16 vCPUs (AMD EPYC, Intel Xeon).", "optB88-vdW single point on a slab in our DFT code, with a search for lower electronic states, 2 runs (96 to 104 atoms): 114 to 127 s each on 16 vCPUs (AMD EPYC, Intel Xeon).", "RPBE single point on a slab in our DFT code, with a search for lower electronic states, 2 runs (96 to 104 atoms): 103 to 112 s each on 16 vCPUs (Intel Xeon).", "searches for saddles and their ends with a learned potential, and not DFT (104 atoms): 22 s on one shared H100.", "rev-vdW-DF2 force constants of an adsorbate by finite differences in our DFT code, 2 runs (104 atoms): 516 to 711 s each on 16 vCPUs (AMD EPYC, Intel Xeon)."]}